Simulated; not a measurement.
{"property": "adsorption energy", "adsorbate": "CF", "adsorbate_name": "carbon monofluoride", "adsorbate_formula": "CF", "surface": "bare NiAl(110)", "series": ["Adsorption of CFx on bare NiAl(110), changing the number of F", "Adsorption of CF on bare silicides and aluminides, changing the compound"], "definition": "The energy of the slab with one adsorbate, less those of the relaxed clean slab and the free adsorbate, so that a negative one means binding. It has no zero-point, thermal or spin–orbit term.", "method": "Plane-wave PAW DFT, with a dipole correction and Gaussian smearing of 0.2 eV, extrapolated to none. r²SCAN+rVV10 relaxed the slabs at a cutoff of 570 eV with a shifted 2×2 mesh, and their energies are single points with a Γ-centred 3×3 mesh. rev-vdW-DF2, vdW-DF2 and RPBE each relaxed the lowest structure and its references again, with no search of its own (so a looser form may be lower in it) and with the slab scaled to its own lattice, at 510 eV (570 for vdW-DF2). The free adsorbate is in a box, at Γ with 0.01 eV of smearing. The DFT code's cutoffs are the middle of a smooth edge, and its single points have its search for lower electronic states. The slab's runs have no spin, and that with the adsorbate was tested for a magnetic state.", "slab": "The slab was cut from the bulk crystal, with 4 atomic layers. The lowest 2 are held at the bulk's places. Its cell has 32 Ni and 32 Al, and one adsorbate on one side, which is 1.08 per nm².", "search": "The learned potential PET-MAD with D3 and another learned potential proposed poses from 208 starts and 24 further moves. DFT took a few steps in 11 trials, and went on to relax 5. The search was for the whole molecule, and didn't look for its reactions, whose products may lie much lower. Starts were put in contact, so a barrier may lie between the gas and a structure here.", "known_errors": "Against 21 measured energies of atoms, CH₃, CO and NO on late transition metals, most at a higher coverage than ours, r²SCAN+rVV10 failed our check. It missed them by 0.55 eV on average (23% of their mean), always binding too strongly, and changes between like cases by 0.14 eV (38%). The other methods' errors in the energies were 20% in rev-vdW-DF2, 8% in vdW-DF2 and 8% in RPBE. For CO and NO alone r²SCAN+rVV10's error was 51%, and it put CO on another site on 4 of 5 metals where it is measured on top. None of those adsorbates had F. Against the RPA on its own structures, on Cu, Ru, Mo and TiN, r²SCAN+rVV10 bound molecules more strongly by 0.42 eV on average (44%, in 38 cases), and atoms and radicals by 0.45 eV (12%, in 17). rev-vdW-DF2 did so by 21% and 13%. In 70 random cases, two searches that were at least as thorough as this one differed by over 0.05 eV in five (by up to 1.2 eV, or about 50%), and in a sixth only one of them found a minimum with the molecule whole. So a lower structure is missed in a few per cent or more. In 25 cases, 1.3 to 2 times the area moved the energy by 0.02 eV on average (1%), and 0.19 at most. On ten metallic faces two more held layers moved CO's and O's energies by 0.06 eV on average (2%), and by 0.13 at most.", "adsorption_energy_eV": {"r²SCAN+rVV10": -4.21, "rev-vdW-DF2": -4.14, "vdW-DF2": -3.37, "RPBE": -3.6}, "agreement": "The 4 functionals agree on the sign. They span 0.84 eV, or 20% of r²SCAN+rVV10's value.", "lower_product_from_another_start": {"about": "So in r²SCAN+rVV10 the whole adsorbate is at best metastable. The barrier to this wasn't calculated and may be high, and other products may lie lower.", "binding": "It is split into C (bonded to the surface's Al and Ni) and F (bonded to the surface's Al). Within the adsorbate 1 C–F bond opened.", "energy_from_the_same_zero_eV": {"r²SCAN+rVV10": -5.6, "rev-vdW-DF2": -5.51, "vdW-DF2": -5.2, "RPBE": -4.92}}, "in_r²SCAN+rVV10": {"geometry": {"about": "A bond here is a distance within 0.4 Å of the sum of two covalent radii, or 0.3 Å with H.", "binding": "Its C is bonded to 2 Al and 2 Ni of the surface.", "bonds_to_the_surface": {"adsorbate C to surface Ni": {"ang": [1.9, 1.9], "bond_index_ICOBI": [0.42, 0.42]}, "adsorbate C to surface Al": {"ang": [2.16, 2.16], "bond_index_ICOBI": [0.61, 0.61]}}, "height_of_its_lowest_C_over_the_outermost_Al_and_Ni_ang": 0.95, "its_most_changed_bonds_free_and_adsorbed_ang": {"C–F": [[1.275, 1.38]]}, "largest_move_in_the_slab_but_for_H_ang": {"Ni": 0.29}, "shortest_distance_to_its_periodic_images_ang": 9.9}, "parts_of_the_energy_eV": {"straining_the_slab": 0.37, "straining_the_adsorbate": 0.2, "joining_the_two_in_those_shapes": -4.78}, "rVV10's_term_within_the_whole_eV": -0.15, "bader_charges_e": {"net_on_the_adsorbate's_atoms": -1.39, "at_its_closest_bonds_before_and_after": {"surface Ni": [-1.81, -1.2], "adsorbate C": [0.68, -0.73], "surface Al": [1.51, 1.77]}}, "dipole_of_the_free_adsorbate_debye": 0.84, "work_function_clean_and_covered_eV": [4.87, 5.07], "d_band_centre_of_the_clean_site_from_the_fermi_level_eV": {"Ni": -1.65}, "moments_muB": {"free_adsorbate": 1.0, "clean_slab": 0.0, "slab_with_the_adsorbate": 0.0, "of_which_on_the_adsorbate_by_hirshfeld": 0.0}, "vibrations": {"about": "Harmonic and unscaled. The slab is fixed but for atoms bonded to the adsorbate (unless 6.5 or more times as heavy as their partner), so some modes are partly the slab's. The zero-point change is with all of it fixed. The adsorbed list has only modes with over 12% of their kinetic energy on the adsorbate. Modes against the surface are rough, and those under 100 cm⁻¹ aren't listed.", "free_per_cm": [1294], "adsorbed_per_cm": [946, 624, 447, 393, 285, 275, 229, 166, 131, 127, 120], "change_of_zero_point_energy_on_adsorption_eV": 0.08}, "other_relaxed_structures": [{"binding": "Its C is bonded to 2 Al and 1 Ni of the surface, in a hollow with no atom of the next layer beneath it.", "closest_bonds": ["adsorbate C to surface Ni, 1.86 Å", "adsorbate C to surface Al, 2.03 Å"], "energy_from_the_same_zero_eV": -3.58}], "structure": {"about": "In Å, from the slab's nearest atom, with z along the outward normal.", "cell_ang": [[11.43, 0.0, 0.0], [-5.715, 8.082, 0.0], [0.0, 0.0, 23.0]], "adsorbate": ["C 1.67 0.00 0.90", "F 1.67 0.01 2.28"], "nearest_atoms_of_the_slab": ["Ni 0.00 0.00 0.00", "Ni 3.34 0.01 0.00", "Al 1.68 -1.97 0.03", "Al 1.66 1.98 0.03", "Al 1.67 0.00 -2.03", "Al -1.24 2.07 0.04", "Al 4.58 -2.06 0.04", "Al 4.58 2.07 0.04", "Al -1.24 -2.06 0.04", "Ni 0.25 -2.00 -2.07", "Ni 3.09 2.01 -2.07", "Ni 0.25 2.01 -2.07", "Ni 3.09 -2.00 -2.08"]}}, "as_the_other_functionals_relaxed_it": {"rev-vdW-DF2": {"lattice_longer_by_percent": 0.8, "bond_from_its_C_to_Ni_ang": 1.92}, "vdW-DF2": {"lattice_longer_by_percent": 2.8, "bond_from_its_C_to_Ni_ang": 1.97}, "RPBE": {"lattice_longer_by_percent": 2.1, "bond_from_its_C_to_Ni_ang": 1.93}}, "orbital_levels_from_the_vacuum_eV": {"about": "An empty level within 1.2 eV of the vacuum is left out.", "r²SCAN+rVV10": {"free_adsorbate": {"highest_filled": -5.08, "lowest_empty": -3.77}}}, "runs_below": "They are those on the slab with its adsorbate, and any that ran out of memory. The references' had like inputs, and are left out with their warnings. The first steps were stopped after six on purpose, which the DFT code can call a failure.", "run_times": ["relaxations with a learned potential, and not DFT (66 atoms): 17 s on one shared H100.", "search for poses with the learned potential PET-MAD-S 1.6.0 and D3 (66 atoms): 396 s on 16 vCPUs (AMD EPYC).", "r²SCAN+rVV10 first steps from several poses in the DFT code, 3 runs (66 atoms): 181 to 316 s each on 8 vCPUs (AMD EPYC).", "r²SCAN+rVV10 relaxation, 2 runs (66 atoms): 63 to 94 s each on 8 vCPUs (AMD EPYC).", "r²SCAN+rVV10 forces at displaced structures, for vibrations, in the DFT code (66 atoms): 2,848 s on 8 vCPUs (Intel Xeon).", "r²SCAN+rVV10 single point, 3 runs (66 atoms): 202 to 2,715 s each on 8 vCPUs (AMD EPYC, Intel Xeon).", "rev-vdW-DF2 relaxation, 2 runs (66 atoms): 79 to 169 s each on 8 vCPUs (Intel Xeon).", "rev-vdW-DF2 single point, 2 runs (66 atoms): 47 to 57 s each on 8 vCPUs (AMD EPYC).", "vdW-DF2 relaxation, 2 runs (66 atoms): 96 to 115 s each on 8 vCPUs (AMD EPYC, Intel Xeon).", "vdW-DF2 single point, 2 runs (66 atoms): 63 to 109 s each on 8 vCPUs (AMD EPYC).", "RPBE relaxation, 2 runs (66 atoms): 60 to 68 s each on 8 vCPUs (Intel Xeon).", "RPBE single point, 2 runs (66 atoms): 65 to 100 s each on 8 vCPUs (Intel Xeon)."]}